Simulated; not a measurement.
{"formula": "IrSnAs", "space_group": "P2_1/c", "property": "band gap", "method": {"name": "HSE06, without phonons or spin–orbit coupling, but for the values that name the coupling", "program": "dft", "known_error": "In our tests HSE06 closed several narrow gaps, of up to 0.3 eV, and an optical one of 0.75 eV. A zero can also be false where the real crystal has a lower symmetry."}, "structure": {"cell": {"a": 6.424, "b": 6.31, "c": 6.497, "beta": 112.39}, "sites": [["Ir", "4e", 0.2057, 0.0165, 0.1958], ["Sn", "4e", 0.3577, 0.6334, 0.1212], ["As", "4e", 0.1514, 0.1329, 0.8251]], "relaxed_in": "r²SCAN", "starting_structure": "a calculated one from the Alexandria database"}, "values": {"band_gap_eV": 0.0, "band_gap_with_spin_orbit_eV": 0.0}, "ground_state": {"method": "r²SCAN", "program": "dft", "energy_above_hull_meV_per_atom": 81, "band_gap_eV": 0.0, "band_gap_with_spin_orbit_eV": 0.0, "magnetic_order": "none"}, "notes_on_the_results": {"notes": ["When HSE06 is made self-consistent with spin–orbit coupling, there is still no gap."]}, "run_times": {"this_property": ["HSE06 single point with band energies (12 atoms, 72 k-points, bands at 9 k-points): 33 s on 16 vCPUs (AMD EPYC).", "r²SCAN+SOC single point with band energies (12 atoms, 120 k-points, with a search for the band edges over many further k-points): 36 s on 16 vCPUs (Intel Xeon).", "HSE06+SOC single point with band energies (12 atoms, 72 k-points, bands at 3 k-points): 7.1 min on 32 vCPUs (Intel Xeon).", "Together these used 4.1 vCPU-hours."]}}